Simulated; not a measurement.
{"property": "core-level binding energies and their shifts (XPS)", "surface": "bare β-Si₃N₄(0001)", "species": "GeH4 (germane), adsorbed whole. 1 of its H is bonded to 1 Si of the surface.", "structure_from": "r²SCAN+rVV10 in our DFT code relaxed it, after a search with a learned potential. It's the lowest structure found in which the adsorbate stays whole, but the search also met a lower product of a reaction. In that functional it lies at -0.99 eV from the clean slab and the free adsorbate.", "series": ["Core levels after adsorption of the hydrides of Ge, As, Se and Br on bare β-Si₃N₄(0001), changing the element", "Core levels after adsorption of the compounds MH4 on bare β-Si₃N₄(0001), changing the central atom M", "Core levels after adsorption of GeH4 on β-Si₃N₄(0001), changing how the surface is ended"], "slab": "The slab was cut from the bulk crystal, with five atomic planes. Its lowest layers are held at the bulk's places, and their cut bonds are capped with H. Its top was annealed with the learned potential PET-MAD-S 1.6, and r²SCAN+rVV10 then chose among several forms. Here its cell has 45 Si, 60 N, 22 H and Ge in all, on 1.50 nm², which makes 0.67 of the added species per nm². This is the cleaved face, whose threefold Si and twofold N atoms have states in the gap. The crystal's own narrow channels run straight through the slab, to its held back. The clean face is metastable, as a rearranged form of a slab of 123 atoms lies about 1.5 eV lower in r²SCAN+rVV10.", "definition": "A binding energy is the energy that takes one electron out of that atom's core shell, with the other electrons relaxed and the nuclei held, as in the main line of an X-ray photoelectron spectrum (XPS). It counts from the clean face's vacuum level, with the substrate's own lines held where they are on the clean face, as spectra are aligned in practice. A measured spectrum counts from the sample's Fermi level, and so lies several eV lower, so it's the distances between the lines here, the substrate's included, that compare with one. A shift is this line less the other, so that a positive one is a higher binding energy. Its initial-state part is the change in the depth of the shell's Kohn–Sham level without a hole, and its final-state part is the rest, which is negative where the hole is better screened. Satellites, multiplets and vibrations are left out.", "method": "Plane-wave PAW DFT in VASP 6.6.1, in r²SCAN, HSE06 and PBEsol, all on that one structure, with a cutoff of 450 eV, real-space projectors, Gaussian smearing of 0.05 eV, the Γ point, and the Coulomb kernel cut off across the vacuum. The PAW files are Si_GW, N_GW, H and Ge_d. Each energy is the difference of two self-consistent total energies, with and without the hole (ΔSCF). The hole is spherical and has no spin, and the rest of the core is frozen. The runs have no spin. The electron leaves the slab. Our own classical correction turns the thin slab, with a hole in every cell, into a thick solid with one hole. It treats the hole as a charge in a layered dielectric (after Komsa and Pasquarello, Phys. Rev. Lett. 110, 095505, 2013), whose permittivity is the slab's own answer to a field in r²SCAN. With a hole the bands' fillings are held, with few or no empty bands, so VASP's warnings of too few bands and of their order are expected. The energy is minimised until a step gains under 3 meV, or for at most 16 steps (twice, if those still gain over 30), in PBEsol from the ground state's orbitals, and then in each other functional from the last one's. That aims at the state which grows out of the ground state, though where the hole pulls an empty level down, electrons can drift into it. Ge's 3d shell is in the valence, so a hole in its 3p shell stands in for one in 3d. Charges are Bader's, from critic2, and count the hole's own. They're only a rough guide to a shift, since a hole makes its atom's basin swell, and the border between two atoms of one element moves easily. So a species' gain of Bader electrons overstates what the hole draws from the slab, most of all where its atom is bonded to the surface. A bond here is a distance within about 0.4 Å of the sum of two covalent radii.", "scale": "The calculation gives only differences, so each functional is made to match one measured line of each element, which no shift depends on: Ge 3d5/2 at 36.85 eV in GeH4 gas (our estimate from the unresolved doublet's 36.9 eV in Perry and Jolly, 1973, on a later calibration); Si 2p3/2 at 107.1 eV in SiH4 gas (our estimate from the 107.3 eV that Ozaki et al., 2016 give for Si 2p, which we take for the doublet's centre); N 1s at 405.52 eV in NH3 gas (as given by Jana and Herbert, 2023).", "known_errors": "Our lab check was on OH, water and small molecules on oxides, half of them on TiO₂. r²SCAN missed 14 measured shifts between two lines of one element in one sample by 0.30 eV on average, or 11% of their mean size (HSE06 by 0.31 eV and PBEsol by 0.29 eV), and by 1.1 at most, and had the right sign in 14 of the 14 of 0.2 eV or more. It missed 4 distances between lines of unlike elements by 0.34 eV on average, or 0.16% (HSE06 by 0.26 eV and PBEsol by 0.53 eV), and by 0.5 at most. That met our own marks. It had no case like this one, with such a species on this sort of substrate, so these values' errors may be larger. On the molecules by which we chose the PAW files, r²SCAN's shifts differed on average from those of all-electron PySCF, whose whole core relaxes, by 0.04 eV for Ge (1%; 5 molecules; 0.10 eV in the final-state part alone), 0.18 eV for Si (7%; 6 molecules; 0.11 eV in the final-state part alone) and 0.04 eV for N (1%; 8 molecules; 0.02 eV in the final-state part alone). In tests on a few insulators and semiconductors, a line moved by 0.03 eV on average and 0.16 at most with the holes twice as far apart, at the same coverage (21 holes, in PBEsol); by 0.03 eV on average and 0.10 at most with a thicker slab (9 holes, in PBEsol); by 0.01 eV on average and 0.08 at most with a finer k-mesh (15 holes, in PBEsol); by 0.03 eV on average and 0.13 at most with a cutoff of 600 eV and exact projectors (9 holes, in r²SCAN). Between our thin slabs of one compound, the distance of the substrate's own lines from each other varies by up to about 0.4 eV (0.7 in SrTiO₃). No shift of a surface species from a free molecule was checked against measurements, and such a one also has the error of the face's vacuum level. The lines are for this coverage, and include the field of the species in the other cells. In three PBEsol tests outside metals, a quarter of the coverage moved a line by 0.14 to 0.37 eV, or 14 to 27% of the species' change to the vacuum level. A line also depends on its structure: bonds 0.02 Å shorter moved one molecule's Hf 4f by 0.22 eV.", "substrate": {"about": "Its own lines are of a hole on one atom near the clean slab's middle, which is only 3 Å under its outermost atoms, moved by their initial-state shifts to the mean of that element's atoms there.", "binding_energy_eV": {"Si 2p3/2": {"r²SCAN": 106.81, "HSE06": 106.81, "PBEsol": 106.73}, "N 1s": {"r²SCAN": 402.64, "HSE06": 402.66, "PBEsol": 402.81}}, "standard_deviation_of_those_atoms'_levels_in_r²SCAN_eV": {"Si": 0.15, "N": 0.25}, "electronic_permittivity_in_the_slab's_middle_in_r²SCAN": 4.3, "change_of_the_vacuum_level_from_the_clean_face's_in_r²SCAN_eV": -0.51}, "lines": [{"line": "Ge 3d5/2", "atom": "Ge1", "which_is": "Ge in GeH4, bonded to 4 H", "atoms_like_it_with_itself": 1, "bond_lengths_ang": {"H": [1.5, 1.52, 1.52, 1.64]}, "height_over_the_clean_face's_outermost_heavy_atom_ang": 1.9, "binding_energy_eV": {"r²SCAN": 36.58, "HSE06": 36.73, "PBEsol": 36.45}, "shifts": [{"from": "free GeH4's Ge bonded to 4 H", "eV": {"r²SCAN": -0.27, "HSE06": -0.12, "PBEsol": -0.4}, "initial-state_part_in_r²SCAN_eV": 1.65, "final-state_part_in_r²SCAN_eV": -1.92}], "in_r²SCAN": {"bader_charge_without_and_with_the_hole_e": [1.37, 1.33], "species'_gain_of_bader_electrons_with_the_hole": 0.35, "correction_for_the_hole's_images_already_included_eV": 2.08}}, {"line": "Si 2p3/2", "atom": "Si2", "which_is": "surface Si bonded to 3 N and H", "atoms_like_it_with_itself": 1, "bond_lengths_ang": {"N": [1.61, 1.73, 1.78], "H": [1.64]}, "height_over_the_clean_face's_outermost_heavy_atom_ang": -0.3, "binding_energy_eV": {"r²SCAN": 106.87, "HSE06": 106.96, "PBEsol": 106.79}, "shifts": [{"from": "the substrate's own line", "eV": {"r²SCAN": 0.07, "HSE06": 0.15, "PBEsol": 0.06}, "initial-state_part_in_r²SCAN_eV": 0.17, "final-state_part_in_r²SCAN_eV": -0.1}], "in_r²SCAN": {"bader_charge_without_and_with_the_hole_e": [2.95, 2.71], "correction_for_the_hole's_images_already_included_eV": 1.87}}], "agreement_of_the_functionals": {"shifts_whose_sign_they_agree_on": 1, "shifts_whose_sign_they_disagree_on": 0, "other_shifts_within_0.1_eV_of_zero_in_one_or_more": 1, "their_mean_span": "0.18 eV, or 109% of the shifts' mean size"}, "clean_face's_top_atoms'_binding_energies_in_r²SCAN_eV": ["Si bonded to 3 N, 0.5 Å deep: 107.24", "Si bonded to 4 N, 1.6 Å deep: 106.64"], "structure": {"about": "In Å, with z along the outward normal. The atoms with lines are numbered, and the rest of the species and the slab's nearest atoms follow.", "cell_ang": [[13.158, 0.0, 0.0], [-6.579, 11.395, 0.0], [0.0, 0.0, 20.0]], "atoms": ["Ge1 0.00 0.00 0.00", "Si2 -1.74 1.47 -2.27", "H 1.15 -0.71 -0.66", "H -1.11 0.58 -1.05", "H 0.33 1.30 0.73", "H -0.96 -0.87 0.80", "N -3.35 1.58 -2.16", "N -1.10 0.65 -3.65", "N -0.92 3.02 -1.95", "N -0.92 -1.77 -2.18", "N 1.52 1.62 -2.16", "Si -4.27 1.64 -3.55", "Si -1.63 1.43 -5.11", "Si 0.74 3.00 -2.41", "N 1.27 -0.78 -3.60", "N 3.22 -2.19 -2.15", "Si -1.73 4.47 -2.42", "Si -0.45 -0.96 -3.59", "N -3.35 1.58 -5.09", "N -0.92 3.02 -5.08", "Si 1.97 0.81 -3.57", "N -2.88 4.35 -3.66", "Si 2.29 -2.17 -3.56"]}, "run_times": ["the ground state of a slab in VASP, in PBEsol and then r²SCAN and then HSE06, with its answer to a field (128 atoms): 809 s on 16 vCPUs (Intel Xeon).", "a core hole of a slab in VASP, in PBEsol and then r²SCAN and then HSE06, 2 runs (128 atoms): 576 to 1,455 s each on 16 vCPUs (AMD EPYC, Intel Xeon)."]}